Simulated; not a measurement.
{"formula": "Hg9O2F14", "space_group": "P-3", "property": "relaxed structure and formation energy", "method": {"name": "r²SCAN+rVV10", "program": "our DFT code", "known_error": "On layered crystals in our tests, it missed measured formation enthalpies by 0.08 eV per atom and volumes by 1.9% on average; but in 131 F-rich crystals, r²SCAN+rVV10, mostly without a U, made every volume smaller than the measured one, by 6% on average. Its competing phases and elements may have used any of our builds. Put on one zero, their energies agreed within 0.13 meV per atom in nine of ten, but about one magnetic run in fifty ended in another state."}, "notes": ["A learned potential took the relaxation's first steps, and DFT finished it. No distortion of lower symmetry was looked for, except any that an order of spins or orbitals brings, so the crystal may be unstable against one.", "The values with spin–orbit coupling rest on a further run, with no atom moved. All the others leave it out. In our tests on six compounds, our DFT code and VASP differed by 0.01 eV per atom on average in the coupling's effect on the formation energy.", "The hull is built from a list of measured and predicted phases of these elements, in the same method. Most of those were relaxed by a learned potential and then loosely by DFT, which in a few left the potential's cell as it was.", "A label such as Hg1 counts that element's sites, in the structure's order.", "The formation energy is relative to solid Hg, O₂ molecules and F₂ molecules.", "Our list of phases has no other structure of this formula, so none was compared.", "With spin–orbit coupling a gap in r²SCAN+rVV10 is usually too narrow, so it needn't be nearer the real one than the gap without."], "caution": "Some of these results are doubtful; see the notes after them.", "values": {"formation_energy_eV_per_atom": -1.459, "energy_above_hull_meV_per_atom": 19, "cohesive_energy_eV_per_atom": 2.45, "band_gap_eV": 0.86, "gap_is_direct": false, "least_direct_gap_eV": 0.98, "density_g_per_cm3": 9.22, "volume_Å3_per_atom": 15.15, "magnetic_order": "none", "formation_energy_with_spin_orbit_eV_per_atom": -1.439, "band_gap_with_spin_orbit_eV": 0.73, "least_direct_gap_with_spin_orbit_eV": 0.78, "dimensions_of_bonding": 2, "is_polar": false, "nearest_neighbours_Å": {"Hg–F": 2.14, "Hg–O": 2.14}, "neighbours": {"Hg1": "8 F (2 at 2.35 and 6 at 2.45 Å) [HgF₈ cube]", "Hg2": "1 O at 2.27 Å and 6 F (3 at 2.31 and 3 at 2.50 Å)", "Hg3": "1 O at 2.14 Å and 6 F (1 at 2.14 and 5 at 2.41 to 2.56 Å)", "O": "4 Hg (3 at 2.14 and 1 at 2.27 Å)", "F1": "4 Hg (1 at 2.35 and 3 at 2.41 Å)", "F2": "4 Hg at 2.31 to 2.50 Å", "F3": "4 Hg (1 at 2.14 and 3 at 2.49 to 2.56 Å)"}, "shortest_distances_of_other_pairs_Å": {"Hg–Hg": 3.53}, "lowest_mixture_of_other_formulas": [{"formula": "HgF2", "space_group": "Pnma", "share_of_atoms": 0.6, "formation_energy_eV_per_atom": -1.662, "structure_is_from": "the Materials Project"}, {"formula": "Hg2OF2", "space_group": "Cmcm", "share_of_atoms": 0.4, "formation_energy_eV_per_atom": -1.203, "structure_is_from": "our own calculations"}], "energy_above_that_mixture_meV_per_atom": 19}, "structure": {"cell": {"a": 6.662, "c": 9.857}, "sites": [["Hg", "1a", 0, 0, 0], ["Hg", "2d", "1/3", "2/3", 0.0358], ["Hg", "6g", 0.0398, 0.3503, 0.3341], ["O", "2d", "1/3", "2/3", 0.2661], ["F", "2c", 0, 0, 0.2383], ["F", "6g", 0.049, 0.6838, 0.9117], ["F", "6g", 0.0839, 0.3715, 0.59]], "relaxed_in": "r²SCAN+rVV10", "before_relaxation": {"source": "a calculated one from the Alexandria database", "space_group": "P-3", "cell": {"a": 6.826, "c": 10.088}, "sites": [["Hg", "1a", 0, 0, 0], ["Hg", "2d", "1/3", "2/3", 0.0334], ["Hg", "6g", 0.0406, 0.351, 0.3333], ["O", "2d", "1/3", "2/3", 0.266], ["F", "2c", 0, 0, 0.237], ["F", "6g", 0.0458, 0.6811, 0.9125], ["F", "6g", 0.0856, 0.3709, 0.5919]]}}, "notes_on_the_results": {"notes": ["Through its 8 F, Hg1 shares edges with 12 Hg. Through their 1 O and 6 F, Hg2 and Hg3 each share edges with 9 Hg, and corners with 3 Hg.", "The strongest bonds, judged by their lengths, form layers, and the shortest contact between those is Hg–F at 2.54 Å. The longer bonds between the layers would make it count as three-dimensional if all were about 0.1 Å shorter, so calling it layered says little about how firmly the layers hold.", "The HgF₂ in the mixture lies 8 meV per atom below a measured form, which is in space group Fm-3m (COD 1010580).", "The relaxed crystal is itself among the listed phases, one from Alexandria.", "No moments survive from a start with parallel spins.", "The band gap is indirect, from L to Γ. The least direct gap lies at Γ.", "Its band edges weren't searched for again with spin–orbit coupling, so its gap with that may be too wide.", "At its size, the gap in r²SCAN+rVV10 is typically 20 to 40% too narrow, by our tests, and can be under half the real one."]}, "run_times": {"relaxation_and_ground_state": ["The learned potential PET-MAD, first guess at the structure, which DFT may not use (25 atoms): 10 s on 4 vCPUs (AMD EPYC).", "Our DFT code, r²SCAN+rVV10 single point, 2 runs (25 atoms): 9 s (24 k-points, spin-polarised) and 14 s (144 k-points) on 16 vCPUs (Intel Xeon).", "Our DFT code, r²SCAN+rVV10 single point (25 atoms, 36 k-points): 19 s on 4 vCPUs (Intel Xeon).", "Our DFT code, r²SCAN+rVV10 relaxation, 2 runs (25 atoms): 11 s (150 k-points, 2 steps) and 23 s (48 k-points, 9 steps) on 16 vCPUs (Intel Xeon).", "Our DFT code, r²SCAN+rVV10 single point with band energies, 2 runs (25 atoms, 72 k-points): 10 s (bands at 69 k-points) and 12 s (bands at 15 k-points) on 16 vCPUs.", "Our DFT code, r²SCAN+rVV10+SOC single point with band energies (25 atoms, 36 k-points, bands at 10 k-points): 28 s on 16 vCPUs (Intel Xeon).", "Together these used 30 vCPU-minutes."]}}